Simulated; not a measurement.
{"formula": "CaUP2", "space_group": "R-3m", "property": "Bader charges", "method": {"name": "r²SCAN, with Bader's analysis of the density", "program": "our DFT code", "known_error": "In our tests on over 100 crystals, our DFT code's and VASP's mean charges of an element differed by 0.01 e in the median, and by about 0.3 e at most, in perchlorates, where our DFT code's match a calculation with all the electrons."}, "notes": ["A Bader charge is not an oxidation state: in a salt it's usually smaller, and in an alloy it also counts how the atoms share the space.", "Our own script averages the atoms' charges, and gives any maximum of the density on a bond between two like atoms of a non-metal or metalloid to those atoms.", "Electrons between the atoms, as in an electride, count as an atom's unless the density has a maximum there.", "The values leave out spin–orbit coupling.", "The remaining notes are on the crystal's structure and ground state.", "A partly filled 5f shell has several states in r²SCAN, and a calculation can end in one that is up to 0.1 eV per atom above the lowest, with another gap and another ranking of the magnetic orders. In our tests, r²SCAN's volumes for metals with moments on uranium ran from 4% too small to 7% too large.", "DFT can miss strong correlation in the 5f bands of uranium, so the real states at the Fermi level may be quite different.", "r²SCAN can give a metal moments that are too large, or that the real one lacks, and can choose the wrong order."], "caution": "The crystal's structure or ground state is in some doubt; see the notes after the results.", "values": {"mean_charges_e": {"Ca": 1.45, "U": 1.82, "P": -1.64}, "mean_basin_volumes_Å3": {"Ca": 13.9, "U": 20.8, "P": 30.8}}, "structure": {"cell": {"a": 4.09, "c": 19.961}, "sites": [["Ca", "3a", 0, 0, 0], ["U", "3b", 0, 0, 0.5], ["P", "6c", 0, 0, 0.2434]], "relaxed_in": "r²SCAN", "starting_structure": "a calculated one from the Alexandria database"}, "ground_state": {"method": "r²SCAN", "program": "our DFT code", "energy_above_hull_meV_per_atom": 0, "magnetic_order": "antiferromagnetic", "kind_of_order_is_decided_in_this_method": false}, "notes_on_the_results": {"notes": ["The remaining notes are on the crystal's structure and ground state.", "The ground state's moments on uranium are the spins alone, without the orbital moments that spin–orbit coupling brings. The real moments on uranium, and their order, may be quite different, and in many such metals they vanish.", "The magnetic order is undecided, since the lowest states are too close to rank with confidence.", "Against the structure on which the magnetic orders were first compared, the lowest one's relaxation strains the crystal by up to 1.6%."]}, "run_times": {"this_property": ["Our DFT code, r²SCAN single point with Bader charges (8 atoms, 1,600 k-points, spin-polarised): 3.0 min on 16 vCPUs (Intel Xeon)."]}}